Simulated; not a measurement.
{"formula": "Sc2BiN", "space_group": "P4/nmm", "property": "band gap", "method": {"name": "HSE06, without phonons or spin–orbit coupling, but for the values that name the coupling", "program": "dft", "known_error": "In our tests HSE06 closed several narrow gaps, of up to 0.3 eV, and an optical one of 0.75 eV. A zero can also be false where the real crystal has a lower symmetry."}, "notes": ["The calculation keeps the crystal's symmetry, so it could miss a gap that needs orbitals or charges to order, or atoms to pair."], "caution": "The crystal's structure or ground state is in some doubt; see the notes after the results.", "values": {"band_gap_eV": 0.0, "band_gap_with_spin_orbit_eV": 0.0}, "structure": {"origin_choice": 2, "cell": {"a": 4.248, "c": 8.611}, "sites": [["Sc", "2a", 0.75, 0.25, 0], ["Sc", "2c", 0.25, 0.25, 0.3071], ["Bi", "2c", 0.25, 0.25, 0.6756], ["N", "2c", 0.25, 0.25, 0.0686]], "relaxed_in": "r²SCAN", "starting_structure": "a calculated one from the Alexandria database"}, "ground_state": {"method": "r²SCAN", "program": "dft", "energy_above_hull_meV_per_atom": 76, "band_gap_eV": 0.0, "band_gap_with_spin_orbit_eV": 0.0, "magnetic_order": "none"}, "notes_on_the_results": {"notes": ["The valence and conduction bands overlap, by at least 0.25 eV.", "When HSE06 is made self-consistent with spin–orbit coupling, any gap is still under 0.05 eV.", "The remaining notes are on the crystal's structure and ground state.", "The ground state's bands, in r²SCAN, touch or overlap only slightly, and that functional can close a real gap."]}, "run_times": {"this_property": ["HSE06 single point with band energies (8 atoms, 128 k-points, bands at 5 k-points): 20 s on 16 vCPUs (AMD EPYC).", "HSE06+SOC single point with band energies (8 atoms, 128 k-points, bands at 3 k-points): 2.7 min on 16 vCPUs (AMD EPYC).", "Together these used 48 vCPU-minutes."]}}